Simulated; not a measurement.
{"formula": "YMgSi", "space_group": "P-62m", "property": "plasma frequency and Fermi velocity", "method": {"name": "r²SCAN", "program": "The DFT code and BoltzTraP2 26.3.1", "known_error": "In our tests on 28 metals, its plasma frequencies missed the measured ones by 13% in the median and were mostly too high, most of all in the magnets Fe and FeSn, at 1.7 and 2.6 times the measured."}, "notes": ["BoltzTraP2 interpolated the bands from 108 irreducible k-points. The sums over the Fermi surface are at 300 K, without spin–orbit coupling. The plasma frequency is Drude's, unscreened. All electrons are taken to have one mean free path λ, which isn't calculated. Correlations that make electrons heavier are left out.", "These are the figures of the magnetic order that is given, and can change much with that order.", "The remaining notes are on the crystal's structure and ground state.", "r²SCAN can give a metal moments that are too large, or that the real one lacks, and can choose the wrong order."], "values": {"plasma_frequency_eV": 1.92, "rms_fermi_velocity_1e5_m_per_s": 2.84, "resistivity_times_mean_free_path_1e-16_ohm_m2": 42.7, "lowest_plasma_frequency_eV": 1.55, "highest_plasma_frequency_eV": 2.49, "resistivity_times_mean_free_path_along_best_axis_1e-16_ohm_m2": 28.9, "resistivity_times_mean_free_path_along_worst_axis_1e-16_ohm_m2": 56.2, "spin_polarisation_of_current_percent": 12}, "structure": {"cell": {"a": 7.309, "c": 4.201}, "sites": [["Y", "3f", 0.4033, 0, 0], ["Mg", "3g", 0.7491, 0, 0.5], ["Si", "1a", 0, 0, 0], ["Si", "2d", "1/3", "2/3", 0.5]], "relaxed_in": "r²SCAN", "starting_structure": "a calculated one from the Alexandria database"}, "ground_state": {"method": "r²SCAN", "program": "dft", "energy_above_hull_meV_per_atom": 93, "magnetic_order": "ferromagnetic"}, "notes_on_the_results": {"notes": ["The plasma frequency is 1.55 eV in the ab plane and 2.49 along c, with a root mean square of 1.92.", "The resistivity times λ is 56.2 × 10⁻¹⁶ Ω m² in the ab plane and 28.9 along c, with a harmonic mean of 42.7.", "The mean plasma frequency is 1.44 eV for the majority spin and 1.27 eV for the minority spin, which add in squares. In these sums the two spins have 0.21 and 0.17 states per eV and atom, with root-mean-square velocities of 2.84 and 2.83 × 10⁵ m/s. With one relaxation time, the current's spin polarisation is 12%, in favour of the majority spin."]}, "run_times": {"this_property": ["r²SCAN single point with band energies, 3 runs (9 atoms, 588 k-points, spin-polarised): from 23 s (bands at 108 k-points) to 51 s (bands at 320 k-points) on 16 vCPUs (Intel Xeon), summing to 1.7 min.", "BoltzTraP2, band interpolation and Boltzmann transport, 2 runs (9 atoms, 9 bands): 3 s (48 irreducible k-points) and 3 s (108 irreducible k-points) on 4 vCPUs (AMD EPYC).", "Together these used 27 vCPU-minutes."]}}